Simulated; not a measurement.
{"formula": "Tl2HgUS4", "space_group": "P2/m", "property": "effective masses", "method": {"name": "r²SCAN+rVV10 without spin–orbit coupling or phonons, as the bare bands' conductivity masses, averaged over each edge's carriers at 300 K", "program": "The DFT code and BoltzTraP2 26.3.1", "known_error": "We have no test on f bands, whose masses depend strongly on the functional."}, "notes": ["A carrier's mass is the harmonic mean over directions.", "The distance to the next band is the least at one k-point, among the states within 0.1 eV of the edge.", "Values are capped at 50 mₑ. A heavier mass is only rough, and the interpolation's noise can make it far too light.", "In reality an actinide's 5f bands are much changed by spin–orbit coupling and by correlation, which are left out, so the figures for any edge that is made of them are only a rough guide.", "Coordinates of k are in the reciprocal axes of the conventional cell.", "The remaining notes are on the crystal's structure and ground state.", "The ground state's two gaps alone don't show whether spin–orbit coupling has inverted the bands.", "Without spin–orbit coupling, a narrow gap in r²SCAN+rVV10 of a compound of Sb, Te, Hg or Tl can be too wide as well as too narrow.", "With spin–orbit coupling a gap in r²SCAN+rVV10 is usually too narrow, unless the bands are inverted, so it needn't be nearer the real one than the gap without."], "caution": "Some of these results are doubtful; see the notes after them.", "values": {"electron_mass_mₑ": 2.1, "electron_masses_by_direction_mₑ": {"along b": 1.2, "along c": 1.8, "along a": "over 50"}, "electron_density_of_states_mass_mₑ": 3.3, "effective_density_of_conduction_states_at_300_K_per_cm3": 1.5e+20, "conduction_bottom_at": "zone-boundary point k = (0.5, 0.5, 0)", "distance_to_the_next_conduction_band_eV": 0.01, "hole_mass_mₑ": 1.3, "hole_masses_by_direction_mₑ": {"at 5° from [101]": 0.71, "at 4° from [10−1]": 2.0, "along b": 2.8}, "hole_density_of_states_mass_mₑ": 2.6, "effective_density_of_valence_states_at_300_K_per_cm3": 1.1e+20, "valence_top_at": "Γ", "distance_to_the_next_valence_band_eV": 0.18}, "structure": {"cell": {"a": 7.632, "b": 3.99, "c": 7.719, "beta": 89.47}, "sites": [["Tl", "1a", 0, 0, 0], ["Tl", "1h", 0.5, 0.5, 0.5], ["Hg", "1c", 0, 0, 0.5], ["U", "1e", 0.5, 0.5, 0], ["S", "2m", 0.3677, 0, 0.8187], ["S", "2n", 0.2423, 0.5, 0.1861]], "relaxed_in": "r²SCAN+rVV10", "starting_structure": "a calculated one from the Alexandria database"}, "ground_state": {"method": "r²SCAN+rVV10", "program": "dft", "energy_above_hull_meV_per_atom": 187, "magnetic_order": "none"}, "notes_on_the_results": {"notes": ["Electrons, whose edge lies at the zone-boundary point k = (0.5, 0.5, 0): 1.16 mₑ along b, 1.84 along c and 80 along a, with a harmonic mean of 2.12. Their density-of-states mass, with all bands and valleys, is 3.30 mₑ. At the edge's own wavevector, the next band lies 0.08 eV higher. Among the states within 0.1 eV of the edge, that vertical distance falls to about 0.01 eV.", "HSE06 puts the valence top at zone-boundary point k = (0.5, 0.5, 0), so the holes' masses may differ from these.", "The gap of these bands, 0.59 eV, is well under HSE06's with spin–orbit coupling, 0.99, so their edges may be other states than the real ones, or have other shapes."]}, "run_times": {"this_property": ["r²SCAN+rVV10 single point with band energies, 6 runs (8 atoms, 90 k-points): from 9 s (bands at 134 k-points) to 17 s (bands at 320 k-points) on 16 vCPUs (Intel Xeon), summing to 80 s.", "BoltzTraP2, band interpolation and Boltzmann transport (8 atoms, 5 bands, 730 irreducible k-points): 27 s on 4 vCPUs (Intel Xeon).", "Together these used 23 vCPU-minutes."]}}